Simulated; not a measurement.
{"formula": "Sc3CrO6", "space_group": "R-3", "property": "the electronic and static permittivities, Born charges and optical vibrations at Γ", "method": {"name": "the dielectric response, starting from the crystal as relaxed in r²SCAN+rVV10", "program": "our DFT code", "run_in": "r²SCAN+rVV10, with HSE06's ε∞", "as_run": ["Our DFT code calculated the vibrations at Γ and the Born charges in r²SCAN+rVV10, from the forces and the Berry phases with atoms moved, for the relaxed crystal, in its magnetic order and averaged over that order's domains. Perturbation theory here doesn't take that functional with spin, so the electronic permittivity is HSE06's, on the same structure. In our tests HSE06's electronic permittivity was 5% below the measured one in MnO, and 7 to 25% below PBEsol+U's in four oxides."], "by_quantity": ["birefringence: HSE06, on the structure from r²SCAN+rVV10, of the electrons alone, at long wavelengths; in size", "electronic permittivity: HSE06, on the structure from r²SCAN+rVV10", "refractive index: HSE06, on the structure from r²SCAN+rVV10, of the electrons alone, at long wavelengths"], "in_general": "Perturbation theory gives the electronic permittivity and, except in most magnets, the Born charges. Where it can't take the ground state's functional, another stands in. Harmonic vibrations give the ions' part. Against measurements, r²SCAN's electronic permittivity was typically 5% off (HSE06's 2%), at worst 31% high or 66% low, and the top frequency 3%. Across 120 crystals, r²SCAN's static permittivity was typically 4% off below 20, and 21% above. Our DFT code gives the electrons' response and force constants. A repeat uses VASP. Our own scripts take slopes where runs give only forces or Berry phases, impose symmetry and sum rules, find the modes, and apply Gonze and Lee's formulas."}, "notes": ["Our DFT code calculated the vibrations at Γ and the Born charges in r²SCAN+rVV10, from the forces and the Berry phases with atoms moved, for the relaxed crystal, in its magnetic order and averaged over that order's domains. Perturbation theory here doesn't take that functional with spin, so the electronic permittivity is HSE06's, on the same structure. In our tests HSE06's electronic permittivity was 5% below the measured one in MnO, and 7 to 25% below PBEsol+U's in four oxides."], "structure": {"cell": {"a": 8.753, "c": 10.184}, "sites": [["Sc", "18f", 0.0429, 0.2674, 0.2046], ["Cr", "3a", 0, 0, 0], ["Cr", "3b", 0, 0, 0.5], ["O", "18f", 0.0244, 0.2081, 0.4006], ["O", "18f", 0.0275, 0.1868, 0.8789]], "relaxed_in": "r²SCAN+rVV10", "starting_structure": "a calculated one from the Alexandria database"}, "values": {"electronic_permittivity": "4.12 (in HSE06, on the structure from r²SCAN+rVV10)", "static_permittivity": 12.8, "refractive_index": "2.03 (in HSE06, on the structure from r²SCAN+rVV10)", "birefringence": "0.017 (in HSE06, on the structure from r²SCAN+rVV10)", "lowest_optical_vibration_at_Γ_in_cm⁻¹": "166 (in r²SCAN+rVV10)", "highest_vibration_at_Γ_without_the_longitudinal_shift_in_cm⁻¹": "703 (in r²SCAN+rVV10)", "highest_vibration_at_Γ_with_the_longitudinal_shift_in_cm⁻¹": 763}, "notes_on_the_results": {"notes": ["Electronic permittivity ε∞, with the ions held: 4.14 in the plane of a and b and 4.07 along c, with a mean of 4.12. Well below the gap and above the vibrations, the mean gives a refractive index of 2.030, and the birefringence is 0.017, with the lower index for a field along c.", "Born charges in e, as means over directions: Sc +3.77, Cr1 +3.03 (principal values +2.68, +2.68 and +3.73), Cr2 +3.14 (principal values +2.35, +3.54 and +3.54), O1 −2.39 (principal values −3.09, −2.11 and −1.98), O2 −2.40 (principal values −3.06, −2.47 and −1.68).", "Static permittivity, with the ions free and the cell held: 13.2 in the plane of a and b and 12.1 along c, with a mean of 12.8. Of the 8.71 that the ions add to the mean, 1.64 comes from the vibration at 318 cm⁻¹ (kinetic energy 41% O, 33% Sc and 26% Cr), 1.30 from that at 406 cm⁻¹ (64% O, 19% Cr and 17% Sc) and 1.14 from that at 437 cm⁻¹ (60% O, 25% Cr and 15% Sc). The lowest vibration that adds 0.1 or more is at 246 cm⁻¹ (66% Sc, 17% O and 17% Cr), and adds 0.11. The polar vibrations' mean frequency, weighted by what each adds and taken over inverse squares, is 387 cm⁻¹.", "Optical vibrations at Γ, without the longitudinal shift, run from 166 to 703 cm⁻¹, and number 57. The lowest one's kinetic energy is 57% Sc, 29% O and 13% Cr, and the highest one's 98% O. With the field that a long polar wave brings, the highest frequency in any direction is 763 cm⁻¹, and that vibration's kinetic energy is 72% O and 21% Sc.", "For comparison, the crystal was relaxed again and calculated wholly in PBEsol, with a U of 2.8 eV on Cr, without dispersion forces. Its volume there is 0.4% smaller. That gives a mean electronic permittivity of 4.90 and a static one of 13.9, with the lowest vibration at 163 cm⁻¹."]}, "run_times": {"this_calculation": ["Our DFT code, r²SCAN+rVV10 finite-difference Γ-point phonons with their ground state (40 atoms, 3×3×3 k-mesh, spin-polarised): 99 min on 16 vCPUs (AMD EPYC).", "Our DFT code, r²SCAN+rVV10 single point with Berry-phase polarisation, 41 runs (40 atoms, 3×3×3 k-mesh, spin-polarised): 1.7 to 9.2 min each on 16 vCPUs, summing to 1.9 h.", "Our DFT code, HSE06 single point (40 atoms, 9 k-points, spin-polarised): 47 s on 16 vCPUs (AMD EPYC).", "Our DFT code, HSE06 DFPT permittivity and Born charges with their ground state (40 atoms, 9 k-points, spin-polarised): 14 min on 32 vCPUs (AMD EPYC).", "Our DFT code, PBEsol+U single point (40 atoms, 3×3×3 k-mesh, spin-polarised): 29 s on 4 vCPUs (Intel Xeon).", "Our DFT code, PBEsol+U single point (40 atoms, 98 k-points, spin-polarised): 33 s on 16 vCPUs (AMD EPYC).", "Our DFT code, PBEsol+U relaxation (40 atoms, 3×3×3 k-mesh, spin-polarised, 4 steps): 10 s on 16 vCPUs (AMD EPYC).", "Our DFT code, PBEsol+U single point with band energies, 2 runs (40 atoms, 98 k-points, spin-polarised): 50 s (bands at 44 k-points) and 54 s (bands at 42 k-points) on 16 vCPUs (AMD EPYC).", "Our DFT code, PBEsol+U DFPT Γ-point phonons, permittivity and Born charges with their ground state (40 atoms, 3×3×3 k-mesh, spin-polarised): 56 min on 16 vCPUs (AMD EPYC).", "Together these used 81 vCPU-hours."]}}